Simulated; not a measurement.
{"formula": "Sr6N3Br2F", "space_group": "P-3m1", "property": "effective masses", "method": {"name": "r²SCAN without spin–orbit coupling or phonons, as the bare bands' conductivity masses, averaged over each edge's carriers at 300 K", "program": "The DFT code and BoltzTraP2 26.3.1", "known_error": "We have no test on bands as narrow as its holes', whose masses depend strongly on the functional, and whose real carriers often hop as small polarons, while in our tests the electrons' masses of 12 semiconductors were 8% off HSE06's."}, "notes": ["A carrier's mass is the harmonic mean over directions.", "The distance to the next band is the least at one k-point, among the states within 0.1 eV of the edge.", "Values are capped at 50 mₑ. A heavier mass is only rough, and the interpolation's noise can make it far too light.", "The remaining notes are on the crystal's structure and ground state.", "The gap in r²SCAN is typically 20 to 30% too narrow, by our tests."], "caution": "Some of these results are doubtful; see the notes after them.", "structure": {"cell": {"a": 3.881, "c": 20.74}, "sites": [["Sr", "2c", 0, 0, 0.2913], ["Sr", "2d", "1/3", "2/3", 0.0647], ["Sr", "2d", "1/3", "2/3", 0.5793], ["N", "1a", 0, 0, 0], ["N", "2d", "1/3", "2/3", 0.3559], ["Br", "2d", "1/3", "2/3", 0.822], ["F", "1b", 0, 0, 0.5]], "relaxed_in": "r²SCAN", "starting_structure": "a calculated one, made by putting other elements into a structure from the Materials Project or the Crystallography Open Database and relaxing it with the learned potential PET-OMat"}, "values": {"electron_mass_mₑ": 0.46, "electron_masses_by_direction_mₑ": {"in the ab plane": 0.41, "along c": 0.6}, "electron_density_of_states_mass_mₑ": 0.42, "effective_density_of_conduction_states_at_300_K_per_cm3": 6.9e+18, "conduction_bottom_at": "Γ", "distance_to_the_next_conduction_band_eV": 0.58, "hole_mass_mₑ": 15, "hole_masses_by_direction_mₑ": {"in the ab plane": 11, "along c": "over 50"}, "hole_density_of_states_mass_mₑ": 23, "effective_density_of_valence_states_at_300_K_per_cm3": 2.8e+21, "valence_top_at": "M", "distance_to_the_next_valence_band_eV": 0.0}, "ground_state": {"method": "r²SCAN", "program": "dft", "energy_above_hull_meV_per_atom": 6, "magnetic_order": "none"}, "notes_on_the_results": {"notes": ["Holes, whose edge lies at M: 10.7 mₑ in the ab plane and 130 along c, with a harmonic mean of 15.4. Their density-of-states mass, with all bands and valleys, is 22.9 mₑ. At the edge's own wavevector, the next band lies 0.02 eV lower. Among the states within 0.1 eV of the edge, that vertical distance falls to zero.", "A check of the slopes at some points suggests that the interpolation makes the holes about 9% too heavy."]}, "run_times": {"this_property": ["r²SCAN single point with band energies, 2 runs (12 atoms, 36 k-points): 13 s (bands at 1 k-point) and 18 s (bands at 32 k-points) on 4 vCPUs (Intel Xeon).", "r²SCAN single point with band energies, 4 runs (12 atoms, 36 k-points): from 8 s (bands at 157 k-points) to 21 s (bands at 320 k-points) on 16 vCPUs, summing to 61 s.", "BoltzTraP2, band interpolation and Boltzmann transport (12 atoms, 11 bands, 263 irreducible k-points): 8 s on 4 vCPUs (AMD EPYC).", "Together these used 19 vCPU-minutes."]}}